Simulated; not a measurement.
{"kind": "the pinning of a ferroelectric domain wall by a point defect", "material": "ZrO₂", "phase": "the polar orthorhombic phase (Pca2₁), with its long axis a, its polar and spacer layers of oxygen stacked along b, and its polar axis c. Its non-polar parent is taken as the cubic fluorite", "condition": "on its own relaxed lattice", "wall": "180° wall on (010), with the tetragonal pattern reversed and the polar layers in register, which is locally Pbca", "domains": "B is A under the operation (a,b,−c) about a cation's site of the cubic fluorite. The tetragonal pattern is the oxygen columns' alternating shift along a.", "route": "As the wall moves, the threefold oxygens pass through the cations' plane, into the next tetrahedron along c. A layer that is half switched shears towards the monoclinic phase, and isn't counted as a form of this wall.", "defect": "La in place of Zr, with a charge of −1", "site": "at (0, 0, 0) of the non-polar parent's cell", "method": "Plane-wave PAW DFT at 0 K, with no applied field and no zero-point energy, in our DFT code, whose builds are named with the runs below. The main method is r²SCAN+rVV10, on whose forces the structures were relaxed. The periodic cell has 168 sites and two walls, and is 35 Å long. Its vectors are held at the clean cell's, midway through a step. The defect repeats every 7.3 Å along the wall, one to 54 Å², and every energy is for that area. A uniform background balances its charge, with no correction. Its images make a charged sheet, whose field can attract a wall that is more polarisable than a domain. One wall was put at 4 places, 5.1 Å apart. At each, the defect began on its own site, wherever the switching had carried that, and its diffusion wasn't searched. Deep in a domain the defect lies 11.4 Å or more from either wall. Each time DFT relaxed it, the learned potential PET-MAD then relaxed 11 shaken copies, and DFT tried the lowest other forms that it found, and those from the wall's other places, if any. PET-MAD also relaxed up to 12 starts each time with one nearby oxygen moved by about 1 Å. DFT tried up to three low forms from those, and any like forms from the other places, short of a hop, which lowered none of the structures. A wall's stated distance leaves out any slide or lean of under a fifth of a step. At its lowest place, the host's moves and any empty site count from a clean cell whose wall lies only about there, which can shift them by 0.1 Å or more. A climbing elastic band joins each place to the next. It began on the clean wall's path, and on another too where PET-MAD found a lower one from other orders of the moving rows. The values in r²SCAN, PBEsol, LDA and HSE06 are single points on the main method's structures, stretched to each one's own lattice, which tend to agree better than separate relaxations would. Our DFT code's energies are on a shifted 2×2×1 k-mesh, at a cutoff of 540 eV (510 in HSE06). Its search for lower electronic states was on for each of those points, which were closed shells, without spin.", "numerical_checks": "For 55 cases in AlN, GaN and ZnO, a cell of 1.5 or 2 times the area, with longer columns, changed 54 bindings by 0.012 eV on average (7% of their mean size, and 0.15 eV at most, though some under 0.04 eV rose by half or more), and one by 0.22 eV, or 46% (GaN's N vacancy with a charge of +3, which took another form in the wider cell). But the barrier through the defect, less the clean wall's, fell in 46 of the 47 that have one, on average by about 100% of its mean size, and in nine enough to change its sign. For three defects in PbTiO₃, at 2.25 times the area, those two changes were 27% and 87%. For six at HfO₂'s Pbca wall, at twice the area, they were 7% and 104%, and for a charged vacancy the second changed sign. At another of HfO₂'s (010) walls three bindings fell by 8 to 38%, most for a charged vacancy that had held the wall partway through a step. So barriers, and such bindings, hold only for the cell that is named. Other walls of fluorites, and the niobates, hadn't been compared so. In 16 cases VASP's bindings on the same structures differed by 4% on average. Three times as many shaken copies changed none of 15 defects in AlN, HfO₂ and PbTiO₃ by over 1 meV, but shakes can miss a lower form altogether. Only fluorites can have had such starts, and the method says if they did. ", "series": ["The 180° wall on (010), with the tetragonal pattern reversed and the polar layers in register, which is locally Pbca, moving so that the threefold oxygens pass through the cations' plane, into the next tetrahedron along c, in ZrO₂, on its own relaxed lattice, with a defect at (0, 0, 0) of the non-polar parent's cell, in a supercell of 168 sites, changing the defect", "The 180° wall on (010), with the tetragonal pattern reversed and the polar layers in register, which is locally Pbca, moving so that the threefold oxygens pass through the cations' plane, into the next tetrahedron along c, with La in place of a cation, with a charge of −1, at (0, 0, 0) of the non-polar parent's cell, in a supercell of 168 sites, changing the crystal"], "lab_check": "No measured wall energy, barrier or binding energy was found for HfO₂ or ZrO₂, so these values are unchecked. Of the first twelve 180° walls calculated in Hf₀.₅Zr₀.₅O₂, the main method's lowest is the one that is locally Pbca, which is the one that has been imaged (PMC8814215). That is a weak test, since earlier calculations agree. A preprint's line scans find more La at two of HfO₂'s walls than in the domains (arXiv:2603.15041), and our mark, set beforehand, was that La paired with a vacancy binds by over 0.05 eV at more than half of the walls. It does so at four of the six that were calculated, one of them by only 0.07 eV, and the other two give no binding, since the vacancy hops. That too is weak, as it tests only a sign, and our rule for telling a hop was settled after those runs.", "frame": "The wall lies in the xy plane, with the domain A above it and B below, and a step moves it upwards, so that B grows. From the non-polar parent, A's cations are shifted against its anions towards +x, and B's towards −x, and at a 90° wall both towards +z as well. A row is a line of atoms along x.", "meanings": "The binding energy is how far the lowest of the wall's places lies below the defect deep in the domain that it prefers. It's about zero or negative for a defect that repels the wall. The highest climb is the largest rise from any place to a later one as the wall passes, where steps beyond those calculated are taken to have the clean barrier.", "binding_energy_eV": {"r²SCAN+rVV10": 0.083, "r²SCAN": 0.084, "PBEsol": 0.073, "LDA": 0.071, "HSE06": 0.083}, "energy_deep_in_B_less_that_deep_in_A_eV": {"r²SCAN+rVV10": 0.0, "r²SCAN": 0.0, "PBEsol": 0.0, "LDA": 0.0, "HSE06": -0.002}, "clean_wall's_barrier_eV": {"r²SCAN+rVV10": 0.656, "r²SCAN": 0.688, "PBEsol": 0.65, "LDA": 0.69, "HSE06": 0.768}, "barrier_of_the_step_through_the_defect_upwards_and_downwards_eV": {"r²SCAN+rVV10": [0.73, 0.646], "r²SCAN": [0.781, 0.709], "PBEsol": [0.726, 0.651], "LDA": [0.732, 0.649], "HSE06": [0.862, 0.801]}, "highest_climb_to_pass_the_defect_upwards_and_downwards_eV": {"r²SCAN+rVV10": [0.825, 0.742], "r²SCAN": [0.85, 0.772], "PBEsol": [0.809, 0.736], "LDA": [0.857, 0.786], "HSE06": [0.926, 0.853]}, "agreement": "The methods agree on the sign of the defect's binding energy to the wall, and span 15% of the largest value. The methods agree on the sign of the barrier of the step through the defect, as the mean of its two directions, less the clean wall's, and span 98% of the largest value. The methods agree on the sign of the highest climb to pass the defect, in the harder direction, less the clean wall's barrier, and span 6% of the largest value.", "as_the_wall_passes": {"states": ["defect deep in A", "wall 8.8 Å below the defect", "top of band 1", "wall 3.8 Å below the defect", "top of band 2", "wall 1.2 Å above the defect", "top of band 3", "wall 6.3 Å above the defect", "defect deep in B"], "energies_eV": {"r²SCAN+rVV10": [0.0, -0.009, 0.53, -0.083, 0.648, 0.002, 0.743, 0.01, 0.0], "r²SCAN": [0.0, -0.011, 0.561, -0.084, 0.697, -0.012, 0.765, 0.009, 0.0], "PBEsol": [0.0, -0.008, 0.538, -0.074, 0.652, 0.001, 0.735, 0.009, 0.0], "LDA": [0.0, -0.006, 0.577, -0.071, 0.661, 0.012, 0.786, 0.01, 0.0], "HSE06": [0.0, -0.011, 0.641, -0.085, 0.777, -0.024, 0.841, 0.008, -0.002]}}, "in_r²SCAN+rVV10": {"clean_wall_energy_mJ_per_m2": -23, "single_domain": {"lattice_Å": {"a": 5.271, "b": 5.06, "c": 5.083}, "change_of_polarisation_as_the_wall_passes_by_Berry_phases_µC_per_cm2": 132.8}, "deep_in_A": {"La in place of Zr": {"distances_to_the_nearest_counter_ions_Å": [2.23, 2.31, 2.4, 2.41, 2.41, 2.44, 2.47, 3.02], "Bader_charge": 2.14}, "furthest_move_of_a_host_atom": "O, by 0.33 Å"}, "deep_in_B": {"La in place of Zr": {"distances_to_the_nearest_counter_ions_Å": [2.23, 2.31, 2.4, 2.41, 2.42, 2.44, 2.47, 3.02], "Bader_charge": 2.14}, "furthest_move_of_a_host_atom": "O, by 0.33 Å"}, "at_the_lowest_of_the_wall's_places": {"La in place of Zr": {"distances_to_the_nearest_counter_ions_Å": [2.24, 2.31, 2.39, 2.41, 2.43, 2.45, 2.47, 3.07], "Bader_charge": 2.14}, "furthest_move_of_a_host_atom": "O, by 0.36 Å"}}, "from_the_last_filled_level_to_the_first_empty_one_on_the_k-mesh_deep_in_A_deep_in_B_and_at_the_lowest_place_eV": {"about": "The charged sheet bends the bands across this cell, which can narrow these by 1 eV or more, and in a squat cell its images can widen them. So they're neither the crystal's gap nor a lone defect's level.", "r²SCAN+rVV10": [4.12, 4.12, 4.16], "HSE06": [5.2, 5.2, 5.24], "with_the_walls_and_no_defect": {"r²SCAN+rVV10": 4.53, "HSE06": 5.66}}, "structure_in_r²SCAN+rVV10": {"about": "The atoms within 3.9 Å of the defect at the lowest of the wall's places, in Å from it.", "atoms": ["La 0.000 0.000 0.000", "O 0.741 -0.707 -1.997", "O -1.354 -1.416 1.227", "O 0.762 2.058 -0.945", "O 1.339 -1.568 1.251", "O -2.164 0.661 -0.890", "O 1.342 1.279 1.597", "O -1.337 1.385 1.551", "O -1.778 -1.921 -1.595", "O 3.161 0.616 -0.884", "O 0.563 -3.234 -0.824", "Zr -2.553 2.412 0.126", "Zr 2.564 2.409 0.125", "Zr 2.559 -0.230 2.474", "Zr -2.558 -0.227 2.477", "Zr -0.014 -2.582 2.503", "O 0.693 -0.753 3.493", "Zr -2.536 -0.240 -2.639", "Zr 0.015 2.738 2.445", "Zr 0.056 -2.522 -2.673", "Zr 2.628 -0.257 -2.657", "Zr -2.519 -2.862 0.125", "Zr 2.530 -2.860 0.126", "Zr 0.043 2.763 -2.643"]}, "run_times": ["r²SCAN+rVV10 relaxation of the unit cell in our DFT code, with starts or steps proposed by the learned potential PET-MAD, and its Berry phases (12 atoms): 42 s on 8 vCPUs (AMD EPYC).", "r²SCAN+rVV10 relaxations and elastic bands of a clean wall in our DFT code, with starts or steps proposed by the learned potential PET-MAD and a rough term for long-range fields (84 atoms): 971 s on 16 vCPUs (AMD EPYC).", "r²SCAN+rVV10 single points in our DFT code, with a search for lower electronic states, 3 runs (84 to 168 atoms): 196 to 1,968 s each on 16 vCPUs (AMD EPYC, Intel Xeon).", "r²SCAN+rVV10 relaxations and elastic bands of the clean wall in the defect's cell, in our DFT code, with starts or steps proposed by the learned potential PET-MAD (168 atoms): 1,750 s on 16 vCPUs (AMD EPYC).", "r²SCAN+rVV10 relaxations of the defect with the wall at one place, in our DFT code, with starts or steps proposed by the learned potential PET-MAD, 6 runs (168 atoms): 162 to 442 s each on 16 vCPUs (AMD EPYC, Intel Xeon).", "r²SCAN+rVV10 relaxations in our DFT code, where the defect's forms at the wall's places differed, from each other's: 12 s on 16 vCPUs (Intel Xeon).", "a search by the learned potential PET-MAD for forms of the defect with one anion moved far, and r²SCAN+rVV10 relaxations in our DFT code of any low ones, 6 runs: 82 to 158 s each on 16 vCPUs (AMD EPYC, Intel Xeon).", "r²SCAN+rVV10 elastic bands of one step of the wall, in our DFT code, with starts or steps proposed by the learned potential PET-MAD, 3 runs (168 atoms): 1,161 to 1,469 s each on 16 vCPUs (AMD EPYC, Intel Xeon).", "r²SCAN relaxation of the unit cell in our DFT code, with starts or steps proposed by the learned potential PET-MAD, and its Berry phases (12 atoms): 49 s on 8 vCPUs (AMD EPYC).", "r²SCAN single points in our DFT code, with a search for lower electronic states, 2 runs (168 atoms): 416 to 2,352 s each on 16 vCPUs (AMD EPYC, Intel Xeon Platinum 8488C).", "PBEsol relaxation of the unit cell in our DFT code, with starts or steps proposed by the learned potential PET-MAD, and its Berry phases (12 atoms): 51 s on 8 vCPUs (AMD EPYC).", "PBEsol single points in our DFT code, with a search for lower electronic states, 2 runs (168 atoms): 216 to 451 s each on 16 vCPUs (Intel Xeon).", "LDA relaxation of the unit cell in our DFT code, with starts or steps proposed by the learned potential PET-MAD, and its Berry phases (12 atoms): 42 s on 8 vCPUs (AMD EPYC).", "LDA single points in our DFT code, with a search for lower electronic states, 2 runs (168 atoms): 222 to 303 s each on 16 vCPUs (AMD EPYC, Intel Xeon 6975P-C).", "HSE06 relaxation of the unit cell in our DFT code, with starts or steps proposed by the learned potential PET-MAD (12 atoms): 51 s on 8 vCPUs (AMD EPYC).", "HSE06 single points in our DFT code, with a search for lower electronic states (168 atoms): 2,705 s on 16 vCPUs (AMD EPYC).", "HSE06 single points in our DFT code, with a search for lower electronic states (168 atoms): 138 s on one H100."]}